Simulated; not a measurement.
{"formula": "Tl", "space_group": "Fm-3m", "property": "relaxed structure and formation energy", "method": {"name": "r²SCAN", "program": "dft", "known_error": "On elements in our tests, it missed measured volumes by 1.5% on average. Its competing phases and elements may have used any of our builds. Put on one zero, their energies agreed within 0.13 meV per atom in nine of ten, but about one magnetic run in fifty ended in another state."}, "notes": ["A learned potential took the relaxation's first steps, and DFT finished it. No distortion of lower symmetry was looked for, except any that an order of spins or orbitals brings, so the crystal may be unstable against one.", "The values with spin–orbit coupling rest on a further run, with no atom moved. All the others leave it out.", "The hull is built from a list of measured and predicted phases of these elements, in the same method. Most of those were relaxed by a learned potential and then loosely by DFT, which in a few left the potential's cell as it was.", "Without spin–orbit coupling, which lowers free atoms of Tl, Pb, Bi and Po, the cohesive energy is too high.", "The states at the Fermi level are averaged over about 0.1 eV.", "The formation energy is relative to hcp Tl.", "A real form can lie above another if it is made at high pressure or temperature. DFT can also misrank two forms, as r²SCAN puts rutile above anatase, and hcp Co above bcc."], "values": {"formation_energy_eV_per_atom": 0.018, "energy_above_hull_meV_per_atom": 18, "cohesive_energy_eV_per_atom": 2.07, "band_gap_eV": 0.0, "states_at_fermi_level_per_eV_per_atom": 0.59, "unenhanced_sommerfeld_coefficient_mJ_per_K2_per_mol_of_atoms": 1.4, "density_g_per_cm3": 11.39, "volume_Å3_per_atom": 29.8, "magnetic_order": "none", "formation_energy_with_spin_orbit_eV_per_atom": 0.012, "band_gap_with_spin_orbit_eV": 0.0, "states_at_fermi_level_with_spin_orbit_per_eV_per_atom": 0.54, "dimensions_of_bonding": 3, "is_polar": false, "nearest_neighbours_Å": {"Tl–Tl": 3.48}, "neighbours": {"Tl": "12 Tl at 3.48 Å [cuboctahedron]"}}, "measured": ["Measured on Tl (α, A3, P63/mmc): Sommerfeld coefficient 1.47 mJ/(K²·mol of atoms).", "Measured on Tl (hexagonal): band gap 0 eV (metallic, no gap).", "Measured on Tl (P63/mmc): cohesive energy 1.87 eV per atom (0 K).", "Measured on Tl (P63/mmc): cohesive energy 181 kJ/mol (sublimation enthalpy).", "Measured on Tl (P63/mmc): cohesive energy 1.86 eV per atom (298 K).", "Measured on Tl (P63/mmc): density 11.95 g/cm³ (293 K).", "Measured on Tl (hex, P63/mmc): density 11.85 g/cm³.", "Measured on Tl (hexagonal, P63/mmc): density 11.8 g/cm³ (single crystal, 300 K).", "Measured on Tl (P63/mmc): volume 28.04 Å³/atom (5 K, diffraction).", "Measured on Tl (P63/mmc): volume 28.57 Å³/atom (297 K, diffraction)."], "structure": {"cell": {"a": 4.921}, "sites": [["Tl", "4a", 0, 0, 0]], "relaxed_in": "r²SCAN", "before_relaxation": {"source": "a calculated one from the Materials Project", "space_group": "Fm-3m", "cell": {"a": 4.933}, "sites": [["Tl", "4a", 0, 0, 0]]}}, "notes_on_the_results": {"notes": ["Another structure of this formula, a measured one (COD 9008519) in space group P6_3/mmc, lies 18 meV per atom below the crystal. That structure has a formation energy of 0.000 eV per atom and 30.1 Å³ per atom, and is listed with 2 atoms in its primitive cell. On its own mesh of k-points, that structure's gap is zero in r²SCAN.", "The relaxed crystal is itself among the listed phases, one from the Materials Project, and the Materials Project or the COD lists a sample in its space group.", "No moments survive from a start with parallel spins."]}, "run_times": {"relaxation_and_ground_state": ["r²SCAN single point (1 atom, 7×7×7 k-mesh, spin-polarised): 4 s on 4 vCPUs (AMD EPYC).", "r²SCAN relaxation, 2 runs (1 atom): 6 s (14×14×14 k-mesh, 5 steps) and 6 s (19×19×19 k-mesh, 4 steps) on 4 vCPUs (AMD EPYC).", "r²SCAN single point with band energies (1 atom, 11×11×11 k-mesh, bands at 232 k-points): 4 s on 4 vCPUs (AMD EPYC).", "r²SCAN single point with density of states (1 atom, 17×17×17 k-mesh): 7 s on 4 vCPUs (AMD EPYC).", "r²SCAN+SOC single point with density of states (1 atom, 17×17×17 k-mesh): 8 s on 4 vCPUs (AMD EPYC).", "Together these used 2.3 vCPU-minutes."]}}